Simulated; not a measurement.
{"formula": "SrPd2F6", "space_group": "C2/m", "property": "band gap under pressure", "method": {"name": "r²SCAN+rVV10, from cells of slightly less and more volume with the shape and atoms relaxed, at 0 K", "program": "dft", "known_error": "In our tests of r²SCAN on nine mostly stiff crystals without moments, the gap's dE/d ln V was on average 1.0 eV from the measured one and its dE/dP 7 meV per GPa, though a soft crystal's error per GPa can be many times that."}, "notes": ["Its molecules, chains or layers are only weakly bound to one another, so the modulus, and any slope per GPa, is rough."], "caution": "Some of these results are doubtful; see the notes after them.", "values": {"gap_slope_with_pressure_meV_per_GPa": 14.2, "gap_slope_with_log_volume_eV": -0.37, "least_direct_gap_slope_with_log_volume_eV": 0.54, "hydrostatic_bulk_modulus_GPa": 26.1}, "structure": {"cell": {"a": 12.761, "b": 4.03, "c": 5.48, "beta": 94.3}, "sites": [["Sr", "2a", 0, 0, 0], ["Pd", "4i", 0.2814, 0, 0.738], ["F", "4i", 0.1292, 0, 0.7015], ["F", "4i", 0.2056, 0, 0.216], ["F", "4i", 0.4358, 0, 0.781]], "relaxed_in": "r²SCAN+rVV10", "starting_structure": "a calculated one from the Alexandria database"}, "ground_state": {"method": "r²SCAN+rVV10", "program": "dft", "energy_above_hull_meV_per_atom": 137, "band_gap_eV": 0.59, "magnetic_order": "none"}, "notes_on_the_results": {"notes": ["With 2% less and more volume (steps of 0.02 in ln V), and the shape and atoms relaxed, the pressure changes by +0.56 and −0.48 GPa, which is a bulk modulus of 26.1 GPa. Each 1% of volume changes a by 0.37%, b by 0.11% and c by 0.58%, and the angles too.", "The r²SCAN+rVV10 gap changes by +8 meV when squeezed and by −7 meV when stretched, so dE/d ln V is −0.37 eV and dE/dP is 14.2 meV per GPa.", "The least direct gap changes by −9 meV when squeezed and by +13 meV when stretched, so its dE/d ln V is 0.54 eV and its dE/dP is −20.9 meV per GPa.", "Its elastic constants didn't settle whether the structure is mechanically stable, and these results are for it with its symmetry kept.", "A slope of under 1 eV in the volume is within the method's error, so even its sign is unsure.", "The remaining notes are on the crystal's structure and ground state.", "In our tests on compounds of Rh, Ir, Pd, Pt or Au with oxygen or a halogen, so narrow a gap in r²SCAN+rVV10 was typically 45 to 65% narrower than HSE06's, which may itself be too wide."]}, "run_times": {"this_property": ["r²SCAN+rVV10 relaxation in a fixed cell, 9 runs (9 atoms, 270 k-points): from 6 s (1 step) to 17 s (5 steps) on 16 vCPUs (AMD EPYC), summing to 1.8 min.", "r²SCAN+rVV10 single point with band energies (9 atoms, 162 k-points, bands at 64 k-points): 16 s on 4 vCPUs (AMD EPYC).", "r²SCAN+rVV10 single point with band energies, 2 runs (9 atoms, 162 k-points, bands at 64 k-points): 7 to 10 s each on 16 vCPUs (AMD EPYC).", "Together these used 34 vCPU-minutes."]}}